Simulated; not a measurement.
{"formula": "TiCu4Sn", "space_group": "F-43m", "property": "Mössbauer parameters", "of": {"nucleus": "119Sn"}, "method": {"name": "r²SCAN", "program": "dft", "known_error": "In our tests its isomer shifts missed 27 measured ones by 0.12 mm/s on average, and its splittings were typically a quarter off, and too large for tin(II)."}, "notes": ["The parameters are for atoms at rest. Velocities are for the γ ray of 23.87 keV.", "The hyperfine field rests on the calculated magnetic order, leaves out its orbital and dipolar parts, and isn't given as a value. At Sb in Pd₂MnSb it was 15% too large (Phys. Rev. C 13, OSTI 7362589).", "The isomer shift is against CaSnO₃ or SnO₂, from the density at the nucleus by a straight line that is fitted to the measured shifts of 27 sites. How well it ranks similar crystals hasn't been tested.", "The values leave out spin–orbit coupling.", "The remaining notes are on the crystal's structure and ground state.", "r²SCAN can give a metal moments that are too large, or that the real one lacks, and can choose the wrong order."], "structure": {"cell": {"a": 6.956}, "sites": [["Ti", "4a", 0, 0, 0], ["Cu", "16e", 0.6254, 0.6254, 0.6254], ["Sn", "4c", 0.25, 0.25, 0.25]], "relaxed_in": "r²SCAN", "starting_structure": "a calculated one from the Alexandria database"}, "values": {"sites": {"Sn": {"isomer_shift_mm_per_s": 1.36, "quadrupole_splitting_mm_per_s": 0, "contact_hyperfine_field_T": null}}}, "ground_state": {"method": "r²SCAN", "program": "dft", "energy_above_hull_meV_per_atom": 89, "magnetic_order": "ferromagnetic"}, "notes_on_the_results": {"notes": ["At Sn the calculation gives a contact hyperfine field of −17.8 T, counted as positive along the crystal's net spin moment.", "By Löwdin's projections, Sn's valence shell holds 1.45 s and 3.51 p electrons. These counts move charge from anions to cations, so they compare only between sites with like neighbours, and to about 0.03 electron. In a few test crystals an s electron was worth about +3.6 mm/s of shift, and a p electron −0.4."]}, "run_times": {"this_property": ["r²SCAN single point with electric field gradients (6 atoms, 17×17×17 k-mesh, spin-polarised): 48 s on 16 vCPUs (Intel Xeon).", "r²SCAN single point with electric field gradients (6 atoms, 13×13×13 k-mesh, spin-polarised): 98 s on 4 vCPUs (Intel Xeon).", "r²SCAN single point (6 atoms, 1,024 k-points, spin-polarised): 48 s on 4 vCPUs (Intel Xeon).", "Together these used 23 vCPU-minutes."]}}